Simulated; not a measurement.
{"formula": "ScHfRuRh", "space_group": "P4mm", "property": "plasma frequency and Fermi velocity", "method": {"name": "r²SCAN", "program": "The DFT code and BoltzTraP2 26.3.1", "known_error": "In our tests on 28 metals, its plasma frequencies missed the measured ones by 13% in the median and were mostly too high, most of all in the magnets Fe and FeSn, at 1.7 and 2.6 times the measured."}, "notes": ["BoltzTraP2 interpolated the bands from 664 irreducible k-points. The sums over the Fermi surface are at 300 K, without spin–orbit coupling. The plasma frequency is Drude's, unscreened. All electrons are taken to have one mean free path λ, which isn't calculated. Correlations that make electrons heavier are left out."], "values": {"plasma_frequency_eV": 3.75, "rms_fermi_velocity_1e5_m_per_s": 5.49, "resistivity_times_mean_free_path_1e-16_ohm_m2": 21.3, "lowest_plasma_frequency_eV": 3.22, "highest_plasma_frequency_eV": 3.99, "resistivity_times_mean_free_path_along_best_axis_1e-16_ohm_m2": 18.3, "resistivity_times_mean_free_path_along_worst_axis_1e-16_ohm_m2": 31.2}, "structure": {"cell": {"a": 3.231, "c": 6.426}, "sites": [["Sc", "1a", 0, 0, 0], ["Hf", "1a", 0, 0, 0.4923], ["Ru", "1b", 0.5, 0.5, 0.2525], ["Rh", "1b", 0.5, 0.5, 0.7432]], "relaxed_in": "r²SCAN", "starting_structure": "a calculated one from the Alexandria database"}, "ground_state": {"method": "r²SCAN", "program": "dft", "energy_above_hull_meV_per_atom": 33, "magnetic_order": "none"}, "notes_on_the_results": {"notes": ["The plasma frequency is 3.99 eV in the ab plane and 3.22 along c, with a root mean square of 3.75. On their own k-mesh, these sums have 0.30 states per eV and atom at the Fermi level.", "The resistivity times λ is 18.3 × 10⁻¹⁶ Ω m² in the ab plane and 31.2 along c, with a harmonic mean of 21.3."]}, "run_times": {"this_property": ["r²SCAN single point with band energies, 5 runs (4 atoms, 648 k-points): from 16 s (bands at 108 k-points) to 20 s (bands at 320 k-points) on 4 vCPUs (AMD EPYC), summing to 92 s.", "BoltzTraP2, band interpolation and Boltzmann transport, 3 runs (4 atoms, 5 bands): from 12 s (108 irreducible k-points) to 12 s (664 irreducible k-points) on 4 vCPUs (AMD EPYC), summing to 36 s.", "Together these used 8.5 vCPU-minutes."]}}